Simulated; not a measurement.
{"formula": "Ce3Al", "space_group": "P6_3/mmc", "property": "sound speeds, the Debye temperature, and rough estimates of the thermal conductivity", "method": {"name": "Christoffel's equation for sound, starting from the crystal as relaxed in revPBE+D3", "program": "dft", "in_general": "The elastic constants, from strained cells in the ground state's own method, give the speeds and the Debye temperature. Cahill's model gives the conductivity of a glass, and Slack's formula a rough one for the crystal, with no scattering calculated and the anharmonicity guessed from Poisson's ratio. In our test on 51 measured crystals, with r²SCAN's elastic constants, Slack's was typically off by a factor of 2.6, either way. The ground state's own program gives the stresses. Our own scripts fit the elastic constants to them, and apply the published formulas."}, "values": {"longitudinal_sound_speed_of_a_polycrystal_in_km/s": null, "shear_sound_speed_of_a_polycrystal_in_km/s": null, "Debye_mean_of_the_sound_speeds_in_km/s": null, "highest_sound_speed_in_any_direction_in_km/s": null, "lowest_sound_speed_in_any_direction_in_km/s": null, "acoustic_impedance_of_a_polycrystal_in_MRayl": null, "Debye_temperature_from_the_elastic_constants_in_K": null, "least_lattice_thermal_conductivity_at_300_K_by_Cahill's_model_in_W/(m_K)": null, "lattice_thermal_conductivity_at_300_K_by_Slack's_formula_in_W/(m_K)": null}, "structure": {"cell": {"a": 6.572, "c": 5.019}, "sites": [["Ce", "6h", 0.8216, 0.6432, 0.25], ["Al", "2c", "1/3", "2/3", 0.25]], "relaxed_in": "revPBE+D3", "starting_structure": "a measured one from the Crystallography Open Database"}, "notes_on_the_results": {"notes": ["Sound, from the elastic constants by the DFT code's revPBE+D3: not settled. Two cells with opposite strains lie on average 1.22 meV per atom lower than they would if their stress were linear in the strain, so the stresses give no reliable elastic constants. That happens where a strain of that size tips the atoms towards another arrangement."]}, "run_times": {"this_calculation": ["revPBE+D3 relaxation in a fixed cell for the elastic constants, 5 runs (8 atoms, 1,694 k-points): from 8 s (2 steps) to 3.6 min (9 steps) on 16 vCPUs (AMD EPYC), summing to 7.9 min.", "revPBE+D3 single point for the elastic constants (8 atoms, 1,694 k-points): 58 s on 4 vCPUs (Intel Xeon).", "Together these used 2.2 vCPU-hours."]}}